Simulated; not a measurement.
{"formula": "AgCd2GaSe4", "space_group": "Cm", "property": "band gap under pressure", "method": {"name": "r²SCAN+rVV10, from cells of slightly less and more volume with the shape and atoms relaxed, at 0 K", "program": "dft", "known_error": "In our tests of r²SCAN on nine mostly stiff crystals without moments, the gap's dE/d ln V was on average 1.0 eV from the measured one and its dE/dP 7 meV per GPa, though a soft crystal's error per GPa can be many times that."}, "notes": ["The remaining notes are on the crystal's structure and ground state.", "r²SCAN+rVV10 puts Cu's and Ag's filled d levels too high, so such a compound's gap is typically 0.6 to 1.1 eV too narrow, and can close."], "caution": "The crystal's structure or ground state is in some doubt; see the notes after the results.", "values": {"gap_slope_with_pressure_meV_per_GPa": 29.7, "gap_slope_with_log_volume_eV": -1.51, "least_direct_gap_slope_with_log_volume_eV": -1.51, "hydrostatic_bulk_modulus_GPa": 50.9}, "structure": {"cell": {"a": 15.322, "b": 4.169, "c": 7.362, "beta": 115.85}, "sites": [["Ag", "2a", 0, 0, 0], ["Cd", "2a", 0.2301, 0, 0.8917], ["Cd", "2a", 0.7533, 0, 0.4414], ["Ga", "2a", 0.4923, 0, 0.4619], ["Se", "2a", 0.0377, 0, 0.6782], ["Se", "2a", 0.3154, 0, 0.3036], ["Se", "2a", 0.5635, 0, 0.2344], ["Se", "2a", 0.8103, 0, 0.8243]], "relaxed_in": "r²SCAN+rVV10", "starting_structure": "a calculated one from the Materials Project"}, "ground_state": {"method": "r²SCAN+rVV10", "program": "dft", "energy_above_hull_meV_per_atom": 50, "band_gap_eV": 0.12, "magnetic_order": "none"}, "notes_on_the_results": {"notes": ["With 1% less and more volume (steps of 0.01 in ln V), and the shape and atoms relaxed, the pressure changes by +0.52 and −0.50 GPa, which is a bulk modulus of 50.9 GPa. Each 1% of volume changes a by 0.41%, b by 0.35% and c by 0.35%, and the angles too.", "The r²SCAN+rVV10 gap changes by +15 meV when squeezed and by −15 meV when stretched, so dE/d ln V is −1.51 eV and dE/dP is 29.7 meV per GPa.", "The gap stays direct, so the least direct gap has nearly the same slope.", "The remaining notes are on the crystal's structure and ground state.", "Another structure of this formula, one from Alexandria in space group I-42m, lies 48 meV per atom below the crystal."]}, "run_times": {"this_property": ["r²SCAN+rVV10 relaxation in a fixed cell, 9 runs (8 atoms, 200 k-points): from 14 s (1 step) to 45 s (6 steps) on 16 vCPUs (AMD EPYC), summing to 4.4 min.", "r²SCAN+rVV10 single point with band energies, 3 runs (8 atoms, 120 k-points, bands at 180 k-points): 15 to 18 s each on 16 vCPUs (AMD EPYC), summing to 49 s.", "Together these used 83 vCPU-minutes."]}}